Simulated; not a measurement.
{"formula": "Zn2SnSe4", "space_group": "I-4", "property": "piezoelectric response", "method": {"name": "r²SCAN+rVV10, from the Berry phases and stresses of strained cells, the Born charges and the vibrations at Γ, at 0 K, with the response to a field in r²SCAN", "program": "dft", "known_error": "In our tests of r²SCAN on three crystals like wurtzite, d₃₃ was 2 to 20% from the measured one, and a soft crystal's coefficients, or those whose electrons' and atoms' parts largely cancel, can be much further off."}, "notes": ["The coefficients are the independent ones of one domain, in Voigt's notation, with x along a and y in the plane of a and b. e is for a held strain, and d for a free crystal. Both change sign in the inverted crystal.", "The values leave out spin–orbit coupling.", "The remaining notes are on the crystal's structure and ground state.", "The gap in r²SCAN+rVV10 is typically 20 to 30% too narrow, by our tests.", "With spin–orbit coupling a gap in r²SCAN+rVV10 is usually too narrow, so it needn't be nearer the real one than the gap without."], "caution": "Some of these results are doubtful; see the notes after them.", "values": {"largest_longitudinal_e_C_per_m2": 0.21, "largest_longitudinal_d_pC_per_N": 3.3, "largest_shear_d_pC_per_N": 5.9, "size_of_hydrostatic_d_pC_per_N": 0.0, "largest_longitudinal_g_mV_m_per_N": 34.9, "largest_thickness_coupling_k2_percent": 0.5, "largest_shear_thickness_coupling_k2_percent": 1.0, "largest_clamped_film_e31f_C_per_m2": 0.19, "largest_harvesting_figure_GPa": 0.4, "e_C_per_m2": {"e14": -0.15, "e15": 0.09, "e31": 0.04, "e36": -0.19}, "d_pC_per_N": {"d14": -4.8, "d15": 2.8, "d31": 1.7, "d36": -4.8}, "elastic_constants_GPa": {"C11": 62.5, "C12": 37.4, "C13": 31.8, "C33": 61.9, "C44": 32.0, "C66": 38.6, "C16": -0.4}}, "structure": {"cell": {"a": 5.586, "c": 11.244}, "sites": [["Zn", "2a", 0, 0, 0], ["Zn", "2c", 0, 0.5, 0.25], ["Sn", "2b", 0, 0, 0.5], ["Se", "8g", 0.2277, 0.2586, 0.8634]], "relaxed_in": "r²SCAN+rVV10", "starting_structure": "a calculated one from the Alexandria database"}, "ground_state": {"method": "r²SCAN+rVV10", "program": "dft", "energy_above_hull_meV_per_atom": 27, "magnetic_order": "none"}, "notes_on_the_results": {"notes": ["The longitudinal e is largest in size along (x, y, z) = (0.44, 0.69, 0.58), at −0.21 C/m². Of that, +0.54 comes from the electrons with the atoms held, and −0.75 from the atoms' shifts.", "A plate's most nearly longitudinal thickness vibration has a coupling k² of up to 0.5%, with the plate's normal along (x, y, z) = (0.39, 0.71, 0.59). Along it, the static permittivity with the cell held is 10.4, and the stiffness against stretching is 86 GPa. A shear thickness vibration's k² is up to 1.0%, with the normal along (x, y, z) = (0.50, 0.87, 0.00). Its motion is along (x, y, z) = (0.00, 0.00, 1.00), with an e of 0.18 C/m² in size and a stiffness at zero field of 32.0 GPa. The static permittivity along that normal is 10.4.", "In a film that its substrate holds in the plane, the transverse coefficient e₃₁,f, which is the charge on its faces for a stretch in the plane, is up to 0.19 C/m² in size, with the film's normal along c. With that normal, e₃₁,f is −0.19 C/m² for a stretch along (x, y, z) = (0.62, 0.78, 0.00), against +0.19 for one across that. Of the −0.19, +0.45 comes from the electrons with the atoms held, and −0.64 from the atoms' shifts. The harvesting figure e₃₁,f²/ε is up to 0.40 GPa, with the normal along c, where the film's relative permittivity is 10.5.", "In size, the largest longitudinal d is 3.3 pC/N, along (x, y, z) = (0.40, 0.71, 0.58). The largest voltage coefficient g of a plate with electrodes on its faces, which is d over the free crystal's permittivity, both along its normal, is 34.9 mV m/N, along (x, y, z) = (0.40, 0.71, 0.58). The largest shear coefficient of any cut is 5.9 pC/N in size, with the field along c, and the shear in the plane normal to the field. The crystal isn't polar, so an equal pressure on all sides gives no polarisation.", "The electrons' and the atoms' parts largely cancel, so e and the figures that follow from it are rough."]}, "run_times": {"this_property": ["r²SCAN+rVV10 finite-difference Γ-point phonons with their ground state (7 atoms, 128 k-points): 71 s on 16 vCPUs (Intel Xeon).", "r²SCAN DFPT permittivity and Born charges with their ground state (7 atoms, 128 k-points, further k-points of its own for the field's response): 29 s on 16 vCPUs (AMD EPYC).", "r²SCAN+rVV10 single point with Berry-phase polarisation, 3 runs (7 atoms, 6×6×6 k-mesh): 32 to 39 s each on 4 vCPUs (Intel Xeon), summing to 1.8 min.", "r²SCAN+rVV10 single point with Berry-phase polarisation, 2 runs (7 atoms, 6×6×6 k-mesh): 9 to 15 s each on 16 vCPUs (Intel Xeon).", "Together these used 40 vCPU-minutes."]}}